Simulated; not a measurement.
{"formula": "Zr5Sn3B", "space_group": "P6_3/mcm", "property": "electron–phonon coupling and superconductivity", "method": {"name": "Harmonic phonons and their coupling to the electrons by linear response in PBEsol, with spin–orbit coupling, and then the isotropic Eliashberg equations, with an assumed μ* of 0.13, the conventional value (arXiv:cond-mat/9604124), which we take at the phonons' root mean square energy", "program": "dft", "known_error": "In our tests on 11 heavy superconductors it gave 0.4 to 3.4 times the measured transition temperatures, and typically 0.8 times."}, "notes": ["The mesh of phonons stands for a supercell 12 Å wide. The electrons' smearing of 0.4 eV, with which the phonons were calculated, can hide a weak charge-density wave. For the sums over the Fermi surface, the phonons and their coupling were interpolated onto a much denser mesh.", "A transition temperature of zero means that none was found down to 0.1 K.", "Our own script gets the gap at 0 K, which is Δ and not 2Δ, from the isotropic transition by Mitrović's fit, the coherence length from that gap, and the penetration depth from λ and the plasma energy, as means over directions for a crystal without defects.", "It's in PBEsol since we don't run r²SCAN's linear response with spin–orbit coupling."], "caution": "Some of these results are doubtful; see the notes after them.", "values": {"electron_phonon_coupling_lambda": 0.37, "lambda_by_the_element_that_moves": {"Zr": 0.19, "Sn": 0.16, "B": 0.02}, "three_lowest_branches_share_of_lambda_percent": 19, "most_strongly_coupled_share_of_the_zone_that_gives_half_of_lambda_percent": 42, "superconducting_temperature_K": 0.15, "superconducting_temperature_at_other_mu_star_K": {"0.10": 0.41, "0.16": 0}, "superconducting_temperature_anisotropic_K": 0.16, "superconducting_temperature_by_mcmillans_formula_K": 0.16, "superconducting_temperature_by_allen_and_dynes_formula_K": 0.17, "superconducting_gap_meV": 0.023, "london_penetration_depth_nm": 88, "coherence_length_nm": 2000, "sommerfeld_coefficient_with_phonon_enhancement_mJ_per_K2_per_mol_of_formula_units": 18, "states_of_both_spins_at_fermi_level_per_eV_per_atom": 0.61, "plasma_energy_eV": 2.6, "root_mean_square_fermi_speed_1e6_m_per_s": 0.29, "coupling_weighted_logarithmic_mean_phonon_energy_meV": 16, "coupling_weighted_root_mean_square_phonon_energy_meV": 22, "lambda_times_mean_square_phonon_energy_meV2": 180, "phonon_energy_below_which_half_of_lambda_lies_meV": 15, "highest_phonon_energy_meV": 63}, "structure": {"cell": {"a": 8.552, "c": 5.829}, "sites": [["Zr", "4d", "1/3", "2/3", 0], ["Zr", "6g", 0.2295, 0, 0.25], ["Sn", "6g", 0.6013, 0, 0.25], ["B", "2b", 0, 0, 0]], "relaxed_in": "r²SCAN", "starting_structure": "a calculated one from the Materials Project"}, "ground_state": {"method": "r²SCAN", "program": "dft", "energy_above_hull_meV_per_atom": 0, "magnetic_order": "none"}, "notes_on_the_results": {"notes": ["The values aren't for the structure given, but for the one to which it relaxes again in PBEsol without spin–orbit coupling, where its volume is 3.1% smaller.", "The anisotropic transition temperature is from equations that let the gap vary over the Fermi surface, and follow the density of states away from the Fermi level. At a quarter of that temperature, the middle 90% of the states at the Fermi level have gaps of 0.016 to 0.028 meV, a spread of 50% of their mean. With a transition under 1 K, that spread is unsure, and isn't among the values.", "With an eighth of the points on the mesh for the Fermi surface, λ comes out within 1%, and the transition within 0.1 K. The full mesh's density of states is within 3% of the converged one. The phonons' own mesh wasn't refined."]}, "run_times": {"this_property": ["PBEsol single point, 2 runs (18 atoms): 8 s (36 k-points) and 49 s (324 k-points) on 4 vCPUs.", "PBEsol relaxation (18 atoms, 175 k-points, 6 steps): 11 s on 16 vCPUs (AMD EPYC).", "PBEsol+SOC DFPT electron–phonon coupling with its ground state, Boltzmann resistivity and Eliashberg equations (18 atoms, 6×6×6 k-mesh, 2×2×2 q-mesh, 14×14×14 fine k- and q-mesh): 1.8 h on 60 vCPUs (Intel Xeon).", "Together these used 106 vCPU-hours."]}}